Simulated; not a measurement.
{"formula": "BaPtZn", "space_group": "P6_3/mmc", "property": "relaxed structure and formation energy", "method": {"name": "r²SCAN", "program": "our DFT code", "known_error": "On alloys and other crystals with few anions or none in our tests, it missed measured formation enthalpies by 0.05 eV per atom and volumes by 1.5% on average. Its competing phases and elements may have used any of our builds. Put on one zero, their energies agreed within 0.13 meV per atom in nine of ten, but about one magnetic run in fifty ended in another state."}, "notes": ["A learned potential took the relaxation's first steps, and DFT finished it. No distortion of lower symmetry was looked for, except any that an order of spins or orbitals brings, so the crystal may be unstable against one.", "The values with spin–orbit coupling rest on a further run, with no atom moved. All the others leave it out. In our tests on six compounds, our DFT code and VASP differed by 0.01 eV per atom on average in the coupling's effect on the formation energy.", "The hull is built from a list of measured and predicted phases of these elements, in the same method. Most of those were relaxed by a learned potential and then loosely by DFT, which in a few left the potential's cell as it was.", "In our tests the cohesive energies of 22 transition metals missed by 0.4 eV per atom on average, and a compound carries its elements' errors in proportion.", "The states at the Fermi level are averaged over about 0.1 eV.", "The formation energy is relative to bcc Ba, fcc Pt and hcp Zn."], "values": {"formation_energy_eV_per_atom": -0.739, "energy_above_hull_meV_per_atom": 0, "cohesive_energy_eV_per_atom": 3.8, "band_gap_eV": 0.0, "states_at_fermi_level_per_eV_per_atom": 0.39, "unenhanced_sommerfeld_coefficient_mJ_per_K2_per_mol_of_atoms": 0.91, "density_g_per_cm3": 8.45, "volume_Å3_per_atom": 26.06, "magnetic_order": "none", "formation_energy_with_spin_orbit_eV_per_atom": -0.703, "band_gap_with_spin_orbit_eV": 0.0, "states_at_fermi_level_with_spin_orbit_per_eV_per_atom": 0.39, "dimensions_of_bonding": 3, "is_polar": false, "nearest_neighbours_Å": {"Pt–Zn": 2.56, "Ba–Pt": 3.44}, "neighbours": {"Ba": "6 Pt at 3.44 Å and 6 Zn at 3.44 Å", "Pt": "3 Zn at 2.56 Å and 6 Ba at 3.44 Å", "Zn": "3 Pt at 2.56 Å and 6 Ba at 3.44 Å"}, "lowest_mixture_of_other_formulas": [{"formula": "BaPtZn2", "space_group": "Cmcm", "share_of_atoms": 0.667, "formation_energy_eV_per_atom": -0.602, "structure_is_by_analogy": true}, {"formula": "BaPt", "space_group": "P6_3/mmc", "share_of_atoms": 0.333, "formation_energy_eV_per_atom": -0.893, "structure_is_from": "the Materials Project"}], "energy_above_that_mixture_meV_per_atom": -41}, "structure": {"cell": {"a": 4.437, "c": 9.171}, "sites": [["Ba", "2a", 0, 0, 0], ["Pt", "2c", "1/3", "2/3", 0.25], ["Zn", "2d", "1/3", "2/3", 0.75]], "relaxed_in": "r²SCAN", "before_relaxation": {"source": "a calculated one from the Open Quantum Materials Database", "space_group": "P6_3/mmc", "cell": {"a": 4.494, "c": 9.171}, "sites": [["Ba", "2a", 0, 0, 0], ["Pt", "2c", "1/3", "2/3", 0.25], ["Zn", "2d", "1/3", "2/3", 0.75]]}}, "notes_on_the_results": {"notes": ["Another structure of this formula, one from Alexandria in space group P2_13, lies 27 meV per atom above the crystal.", "The relaxed crystal is itself among the listed phases, one from OQMD.", "No lower state came from starting with parallel spins."]}, "run_times": {"relaxation_and_ground_state": ["The learned potential PET-MAD, first guess at the structure, which DFT may not use (6 atoms): 14 s on 4 vCPUs (AMD EPYC).", "Our DFT code, r²SCAN single point, 5 runs (6 atoms): from 7 s to 13 s (both of those: 256 k-points, spin-polarised, light settings) on 4 vCPUs, summing to 49 s.", "Our DFT code, r²SCAN relaxation (6 atoms, 324 k-points, 4 steps): 9 s on 4 vCPUs (AMD EPYC).", "Our DFT code, r²SCAN single point with band energies (6 atoms, 405 k-points, bands at 128 k-points): 25 s on 4 vCPUs (AMD EPYC).", "Our DFT code, r²SCAN single point with density of states (6 atoms, 196 k-points, 1,568-point k-mesh for the density of states): 16 s on 4 vCPUs (AMD EPYC).", "Our DFT code, r²SCAN+SOC single point with density of states (6 atoms, 196 k-points, 1,568-point k-mesh for the density of states): 14 s on 16 vCPUs (AMD EPYC).", "Together these used 11 vCPU-minutes."]}}